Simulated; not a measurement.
{"formula": "La4S3", "space_group": "R-3m", "property": "magnetic ground state among collinear orders", "method": {"name": "r²SCAN+rVV10", "program": "dft", "known_error": "On metals with no moment on V to Ni or in an f shell in our tests, it told rightly whether a magnet has a net moment or is an antiferromagnet in 4 of 7, gave moments to 7 of 18 that have no magnetic order, and made weak magnets' moments several times too large. Its competing phases and elements may have used any of our builds. Put on one zero, their energies agreed within 0.13 meV per atom in nine of ten, but about one magnetic run in fifty ended in another state."}, "notes": ["The moments are spins alone, and a site's is that within a sphere whose radius is about 0.4 of its atom's shortest bond.", "A label such as La1 counts that element's sites, in the structure's order."], "caution": "Some of these results are doubtful; see the notes after them.", "structure": {"cell": {"a": 4.116, "c": 40.721}, "sites": [["La", "6c", 0, 0, 0.1249], ["La", "6c", 0, 0, 0.376], ["S", "3a", 0, 0, 0], ["S", "6c", 0, 0, 0.2495]], "relaxed_in": "r²SCAN+rVV10", "starting_structure": "a calculated one from the Alexandria database"}, "values": {"magnetic_order": "antiferromagnetic", "kind_of_order_is_decided_in_this_method": true, "net_moment_μB_per_formula_unit": 0.0, "site_moments_μB": {"La1": [0.14, -0.14]}, "list_of_orders": [{"order": "the ground state's order", "energy_meV_per_magnetic_atom": -39}, {"order": "no moments", "energy_meV_per_magnetic_atom": 0}]}, "ground_state": {"method": "r²SCAN+rVV10", "program": "dft", "energy_above_hull_meV_per_atom": 68}, "notes_on_the_results": {"notes": ["By their coarse meshes of k-points, the list's energies can be several meV off.", "Spins are parallel out to 4.12 Å, and opposed in all of the La1–La1 pairs at 4.15 Å and in all at 5.85 Å. The spins form alternating (001) layers, 3.4 to 10.2 Å apart. Only some starts reach its moments, and DFT often gives such a metal moments that the real one lacks, so this one's may not be real.", "This is the lowest state found from seven collinear starts. The list's distances and energies, per magnetic atom, are from rougher runs with fewer k-points, on the structure relaxed from parallel spins. With the two compared states relaxed and with the full k-points, this state lies 35 meV per magnetic atom below the state without moments. The list leaves out further states, from −23 up. The atoms that count as magnetic here are half of the La."]}}